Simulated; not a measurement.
{"formula": "AgIn3", "space_group": "Pm-3m", "property": "electric field gradients and quadrupole couplings", "method": {"name": "r²SCAN", "program": "dft", "known_error": "In our tests on 74 crystals, 83 quadrupole couplings of various elements lay typically 10% from the measured ones, and within 25% four times in five, though small ones can be far off."}, "notes": ["The gradients are for atoms at rest. Vzz is the tensor's principal value of largest size. A coupling is the size of eQVzz/h, for the isotope's tabulated quadrupole moment Q (Stone, IAEA, INDC(NDS)-0833, 2021). A site's number counts its element's sites in the structure's order.", "Spin–orbit coupling is left out, which can move the gradients at and beside In. In our tests it moved some heavy elements' by next to nothing, and Bi's in Bi₂Se₃ by over half."], "caution": "Some of these results are doubtful; see the notes after them.", "structure": {"cell": {"a": 6.718}, "sites": [["Ag", "3c", 0, 0.5, 0.5], ["In", "1a", 0, 0, 0], ["In", "8g", 0.2587, 0.2587, 0.2587]], "relaxed_in": "r²SCAN", "starting_structure": "a guess, made by putting other elements into another crystal's structure, and relaxing or resizing it with learned potentials"}, "values": {"sites": {"Ag": {"Vzz_1e21_V_per_m2": -0.99, "asymmetry": 0.0}, "In1": {"Vzz_1e21_V_per_m2": 0.0}, "In2": {"Vzz_1e21_V_per_m2": 2.41, "asymmetry": 0.0, "Vzz_axis": "along ⟨111⟩ (towards a neighbouring In)", "isotope": "115In", "quadrupole_coupling_size_MHz": 45.0, "highest_NQR_line_MHz": 7.5}}}, "ground_state": {"method": "r²SCAN", "program": "dft", "energy_above_hull_meV_per_atom": 7, "magnetic_order": "none"}, "notes_on_the_results": {"notes": ["At In2, a coarser mesh of k-points changes the gradient by 5%.", "By Löwdin's projections, In2's p orbital along the axis of Vzz holds 0.59 electrons, and the two across it 0.67 each on average. These counts move charge from anions to cations, so they compare only between sites with like neighbours, and to about 0.03 electron. In our tests an imbalance of under 0.2 electron followed the gradient poorly.", "At Ag, a coarser mesh of k-points may change the gradient by up to a quarter, or by 0.04 × 10²¹ V/m² where it is small."]}, "run_times": {"this_property": ["r²SCAN single point with electric field gradients, 2 runs (12 atoms): 18 s (500 k-points) and 22 s (686 k-points) on 4 vCPUs (AMD EPYC).", "r²SCAN single point (12 atoms, 500 k-points): 25 s on 4 vCPUs (AMD EPYC).", "Together these used 4.3 vCPU-minutes."]}}